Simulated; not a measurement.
{"formula": "Ca2MgIr4Sn3", "space_group": "P-4m2", "property": "electric field gradients and quadrupole couplings", "method": {"name": "r²SCAN", "program": "dft", "known_error": "These runs use's own PAW data, which differ from the ground state's."}, "notes": ["The gradients are for atoms at rest. Vzz is the tensor's principal value of largest size. A coupling is the size of eQVzz/h, for the isotope's tabulated quadrupole moment Q (Stone, IAEA, INDC(NDS)-0833, 2021). A site's number counts its element's sites in the structure's order.", "Spin–orbit coupling is left out, which can move the gradients at and beside Ir and Sn. In our tests it moved some heavy elements' by next to nothing, and Bi's in Bi₂Se₃ by over half."], "caution": "Some of these results are doubtful; see the notes after them.", "structure": {"cell": {"a": 4.305, "c": 11.274}, "sites": [["Ca", "2g", 0, 0.5, 0.2523], ["Mg", "1a", 0, 0, 0], ["Ir", "1c", 0.5, 0.5, 0.5], ["Ir", "1d", 0, 0, 0.5], ["Ir", "2g", 0, 0.5, 0.8614], ["Sn", "1b", 0.5, 0.5, 0], ["Sn", "2g", 0, 0.5, 0.631]], "relaxed_in": "r²SCAN", "starting_structure": "a calculated one from the Alexandria database"}, "values": {"sites": {"Ca": {"Vzz_1e21_V_per_m2": 1.04, "asymmetry": 0.18, "isotope": "43Ca", "quadrupole_coupling_size_MHz": 1.02, "highest_NQR_line_MHz": 0.218}, "Mg": {"Vzz_1e21_V_per_m2": 0.2, "asymmetry": 0.0, "isotope": "25Mg", "quadrupole_coupling_size_MHz": 0.979, "highest_NQR_line_MHz": 0.294}, "Ir1": {"Vzz_1e21_V_per_m2": 16.6, "asymmetry": 0.0, "Vzz_axis": "along c", "isotope": "191Ir", "quadrupole_coupling_size_MHz": 328, "highest_NQR_line_MHz": 164}, "Ir2": {"Vzz_1e21_V_per_m2": 15.7, "asymmetry": 0.0, "Vzz_axis": "along c", "isotope": "191Ir", "quadrupole_coupling_size_MHz": 309, "highest_NQR_line_MHz": 155}, "Ir3": {"Vzz_1e21_V_per_m2": -17.1, "asymmetry": 0.8, "Vzz_axis": "along c (towards a neighbouring Sn)", "isotope": "191Ir", "quadrupole_coupling_size_MHz": 337, "highest_NQR_line_MHz": 185}, "Sn1": {"Vzz_1e21_V_per_m2": -1.16, "asymmetry": 0.0}, "Sn2": {"Vzz_1e21_V_per_m2": -8.87, "asymmetry": 0.01}}}, "ground_state": {"method": "r²SCAN", "program": "dft", "energy_above_hull_meV_per_atom": 52, "magnetic_order": "none"}, "notes_on_the_results": {"notes": ["By Löwdin's projections in the DFT code, Ir1's d orbitals hold 8.22 electrons, and dxy + dx²−y² − (dxz + dyz)/2 − dz² is −0.16, with z along the axis of Vzz; Ir2's d orbitals hold 8.22 electrons, and dxy + dx²−y² − (dxz + dyz)/2 − dz² is −0.16, with z along the axis of Vzz; Ir3's d orbitals hold 8.48 electrons, and dxy + dx²−y² − (dxz + dyz)/2 − dz² is +0.15, with z along the axis of Vzz. These counts move charge from anions to cations, so they compare only between sites with like neighbours, and to about 0.03 electron. A positive imbalance makes Vzz more positive, but uneven p orbitals, which aren't counted, often outweigh it.", "The gradient at Ir1, Ir2 and Ir3 is less sure than the known error says.", "At Ca, Mg, Sn1 and Sn2, a coarser mesh of k-points may change the gradient by up to a quarter, or by 0.04 × 10²¹ V/m² where it is small."]}, "run_times": {"this_property": ["r²SCAN single point with electric field gradients (10 atoms, 1,960 k-points): 2.8 min on 4 vCPUs (Intel Xeon).", "r²SCAN single point with electric field gradients on a coarser k-mesh as a check (10 atoms, 968 k-points): 2.0 min on 4 vCPUs (Intel Xeon).", "r²SCAN single point (10 atoms, 384 k-points): 39 s on 4 vCPUs (AMD EPYC).", "Together these used 22 vCPU-minutes."]}}